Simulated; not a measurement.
{"formula": "SmAuSn", "space_group": "P6_3mc", "property": "Seebeck coefficient against doping and temperature", "of": {"carriers": "holes"}, "method": {"name": "Boltzmann equation at a constant relaxation time, on r²SCAN's bands with spin–orbit coupling", "program": "VASP 6.6.1 and BoltzTraP2 26.3.1", "known_error": "In our tests on six undoped semimetals at 300 K, it had the wrong sign in four, and missed the measured coefficients by 9 to 177 μV/K. In later tests with our DFT code on ScAs and WSi₂, whose bands overlap by over 1 eV, it had the right signs, and missed their small coefficients by up to 7 μV/K. Our only test on a doped crystal whose bands overlap by over 0.1 eV in r²SCAN was Cu₃SbSe₄, which is really a semiconductor, and there it missed measured coefficients by up to 340 μV/K."}, "notes": ["The bands are VASP's, with its own PAW files, since our DFT code can't give spin–orbit coupling with the PAW files that we made to hold 4f in the core. So their gap without the coupling can differ from the ground state's.", "BoltzTraP2 interpolated the bands from 669 k-points that symmetry leaves distinct, and misses further points near the edges by about 3 meV.", "Each mass is that of one parabolic band with as many holes and the same conductivity or Seebeck coefficient. Those are of the holes alone, and count the undoped crystal's own among them. The Seebeck mass is null where no such band was found.", "The values without an axis are for grains of all orientations side by side.", "While one sign of carrier conducts, the coefficient depends on how the relaxation time changes with energy, and not on its length. The second set of values has scattering in proportion to the density of states, which in doped crystals missed measurements by more, nearly always falling short, and sometimes had the wrong sign. Among undoped semimetals it had the measured sign in CoSi, NbP, NbAs, TaAs and ScAs, but on r²SCAN's bands not in Fe₂VAl.", "Doping only moves the Fermi level in the static crystal's bands, which is crude at 10²¹ per cm³. Phonon drag and polarons are left out, and whether the crystal can be so doped or so heated isn't calculated.", "The remaining notes are on the crystal's structure and ground state.", "A real form can lie above another if it is made at high pressure or temperature. DFT can also misrank two forms, as r²SCAN puts rutile above anatase, and hcp Co above bcc.", "Sm is calculated as trivalent, with its 4f electrons held in the core, so their moment and levels are left out. Its PAW file is pslibrary's, regenerated with an added f projector that was set by agreement with VASP.", "The ground state's values with spin–orbit coupling are our DFT code's without it, plus the changes that VASP finds in r²SCAN, since our DFT code can't add it with our PAW files that hold 4f electrons in the core."], "caution": "Some of these results are doubtful; see the notes after them.", "values": {"net_doping_per_cm3": [1e+18, 1e+19, 1e+20, 1e+21], "seebeck_coefficient_microvolt_per_K": {"300 K": [-20, -20, -11, 1], "600 K": [-19, -18, -9, 12], "900 K": [-17, -16, -8, 26]}, "seebeck_coefficient_with_scattering_by_density_of_states_microvolt_per_K": {"300 K": [122, 120, 94, -41], "600 K": [73, 72, 56, -60], "900 K": [49, 48, 38, -62]}, "seebeck_coefficient_by_axis_microvolt_per_K": {"a": {"300 K": [-12, -12, -5, -6], "600 K": [-8, -7, 0, 1], "900 K": [-4, -3, 2, 14]}, "c": {"300 K": [-67, -66, -49, 28], "600 K": [-81, -80, -61, 54], "900 K": [-82, -80, -63, 74]}}, "conductivity_over_relaxation_time_1e18_per_ohm_m_s": {"300 K": [41, 40, 39, 59], "600 K": [44, 44, 44, 61], "900 K": [49, 49, 48, 62]}, "conductivity_over_relaxation_time_by_axis_1e18_per_ohm_m_s": {"a": {"300 K": [52, 52, 51, 71], "600 K": [56, 56, 56, 73], "900 K": [61, 61, 61, 74]}, "c": {"300 K": [18, 18, 16, 37], "600 K": [21, 21, 19, 37], "900 K": [24, 24, 23, 38]}}, "undoped_seebeck_coefficient_microvolt_per_K": {"300 K": -21, "600 K": -19, "900 K": -17}, "undoped_seebeck_coefficient_with_scattering_by_density_of_states_microvolt_per_K": {"300 K": 122, "600 K": 74, "900 K": 50}, "undoped_seebeck_coefficient_by_axis_microvolt_per_K": {"a": {"300 K": -12, "600 K": -8, "900 K": -4}, "c": {"300 K": -67, "600 K": -81, "900 K": -82}}, "undoped_conductivity_over_relaxation_time_1e18_per_ohm_m_s": {"300 K": 41, "600 K": 44, "900 K": 49}, "undoped_conductivity_over_relaxation_time_by_axis_1e18_per_ohm_m_s": {"a": {"300 K": 52, "600 K": 56, "900 K": 61}, "c": {"300 K": 18, "600 K": 21, "900 K": 24}}, "undoped_carriers_of_each_sign_per_cm3": {"300 K": 2e+20, "600 K": 2.4e+20, "900 K": 3e+20}, "fermi_level_below_the_valence_band_top_eV": {"300 K": [0.59, 0.59, 0.6, 1.07], "600 K": [0.63, 0.63, 0.65, 1.05], "900 K": [0.67, 0.67, 0.7, 1.03]}, "conductivity_mass_in_electron_masses": {"300 K": [0.17, 0.17, 0.17, 0.47], "600 K": [0.19, 0.19, 0.19, 0.46], "900 K": [0.21, 0.21, 0.22, 0.46]}, "seebeck_mass_in_electron_masses": {"300 K": [0.18, 0.18, 0.19, null], "600 K": [0.19, 0.19, 0.19, 0.2], "900 K": [0.19, 0.19, 0.19, 0.3]}, "highest_power_factor_over_relaxation_time_1e10_W_per_m_K2_s": {"300 K": 0.68, "600 K": 1.3, "900 K": 4.3}, "doping_at_that_power_factor_per_cm3": {"300 K": 3e+20, "600 K": 4e+20, "900 K": 1e+21}, "seebeck_coefficient_at_that_power_factor_microvolt_per_K": {"300 K": 12, "600 K": 16, "900 K": 26}, "overlap_of_these_bands_eV": 0.6}, "structure": {"cell": {"a": 4.712, "c": 7.588}, "sites": [["Sm", "2a", 0, 0, 0], ["Au", "2b", "1/3", "2/3", 0.1769], ["Sn", "2b", "1/3", "2/3", 0.775]], "relaxed_in": "r²SCAN", "starting_structure": "a calculated one from the Materials Project"}, "ground_state": {"method": "r²SCAN", "program": "our DFT code", "energy_above_hull_meV_per_atom": 34, "magnetic_order_without_4f_moments": "none"}, "notes_on_the_results": {"notes": ["The undoped crystal's own electrons and holes change the coefficient by 10 μV/K or more up to 10²⁰ per cm³ at 300 K, up to 10²⁰ at 600 K and up to 10²⁰ at 900 K, and the second set's often at heavier doping and lower temperature too. Those values, of which some even have their sign reversed, hang on the overlap, and on giving electrons and holes the same relaxation time. r²SCAN can close a real gap. In our DFT code and without spin–orbit coupling, HSE06 gives these bands no gap.", "The bands have an overlap of 0.60 eV, against an overlap of 0.62 eV without spin–orbit coupling. A narrow gap or an overlap can change much with the method, and these results with it. The 4f electrons of Sm are held in the core. That leaves out their moments, which would scatter the carriers, and their levels, which may lie in the gap and trap them.", "Within 0.3 eV of their top, the valence bands have maxima at a point near k = (0, 0, 0.15) (2 valleys). Here k is in the reciprocal axes of the conventional cell. Valleys with a barrier of under 15 meV between them count as one.", "If the real crystal has a gap, even HSE06 may leave it too narrow or closed, since the structure was relaxed without one, which can move the bonds that set it.", "The undoped values hang on the overlap, and the coefficient above all on the assumption that electrons and holes have the same relaxation time. At 300, 600 and 900 K the two sets disagree even in its sign, so the bands alone don't settle it.", "The highest power factor is sought among the dopings of 10¹⁷ to 10²¹ per cm³ that give the coefficient the carriers' own sign, and leave the Fermi level within 0.5 eV of the overlap. At 900 K it is still rising at one of those limits. At 300, 600 and 900 K its coefficient is under 100 μV/K in size, so the carriers' own conduction of heat would leave a poor thermoelectric.", "The remaining notes are on the crystal's structure and ground state.", "The crystal lies 34 meV per atom above another structure of this formula, one from the Materials Project in space group F-43m."]}, "run_times": {"this_property": ["VASP, r²SCAN single point, 2 runs (6 atoms): 2.7 min (48 k-points, light settings) and 3.2 min (486 k-points) on 4 vCPUs (AMD EPYC).", "VASP, r²SCAN single point with band energies (6 atoms, 486 k-points, bands at 348 k-points): 6.8 min on 16 vCPUs (AMD EPYC).", "VASP, r²SCAN+SOC single point with band energies, 4 runs (6 atoms, 486 k-points): from 19 min (bands at 30 k-points) to 70 min (bands at 247 k-points) on 16 vCPUs (AMD EPYC), summing to 3.3 h.", "BoltzTraP2, band interpolation and Boltzmann transport (6 atoms, 20 bands, 669 irreducible k-points): 33 s on 4 vCPUs (AMD EPYC).", "BoltzTraP2, band interpolation and search for valleys (6 atoms, 20 bands, 669 irreducible k-points): 24 s on 4 vCPUs (AMD EPYC).", "Together these used 55 vCPU-hours."]}}